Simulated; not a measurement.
{"formula": "LaNi2GaP", "space_group": "P4/nmm", "property": "Bader charges", "method": {"name": "r²SCAN, with Bader's analysis of the density", "program": "our DFT code", "known_error": "In our tests on over 100 crystals, our DFT code's and VASP's mean charges of an element differed by 0.01 e in the median, and by about 0.3 e at most, in perchlorates, where our DFT code's match a calculation with all the electrons."}, "notes": ["Sites are numbered by element in the order of the structure's list, and are given only where an element's atoms differ by 0.05 e or more.", "A Bader charge is not an oxidation state: in a salt it's usually smaller, and in an alloy it also counts how the atoms share the space.", "Our own script averages the atoms' charges, and gives any maximum of the density on a bond between two like atoms of a non-metal or metalloid to those atoms.", "Electrons between the atoms, as in an electride, count as an atom's unless the density has a maximum there."], "structure": {"origin_choice": 2, "cell": {"a": 4.078, "c": 9.692}, "sites": [["La", "2c", 0.25, 0.25, 0.238], ["Ni", "2a", 0.75, 0.25, 0], ["Ni", "2c", 0.25, 0.25, 0.6429], ["Ga", "2b", 0.75, 0.25, 0.5], ["P", "2c", 0.25, 0.25, 0.8766]], "relaxed_in": "r²SCAN", "starting_structure": "a calculated one from the Open Quantum Materials Database"}, "values": {"mean_charges_e": {"La": 1.53, "Ni": -0.29, "Ga": -0.07, "P": -0.9}, "charges_of_unlike_sites_e": {"Ni1": 0.0, "Ni2": -0.57}, "mean_basin_volumes_Å3": {"La": 19.7, "Ni": 13.6, "Ga": 16.0, "P": 17.6}}, "ground_state": {"method": "r²SCAN", "program": "our DFT code", "energy_above_hull_meV_per_atom": 41, "magnetic_order": "none"}, "run_times": {"this_property": ["Our DFT code, r²SCAN single point with Bader charges (10 atoms, 576 k-points): 33 s on 4 vCPUs (AMD EPYC)."]}}